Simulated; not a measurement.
{"property": "capture of carriers at a defect's level", "host": "bixbyite In₂O₃", "formula": "In2O3", "space_group": "Ia-3", "defect": "Se on a site of O", "symbol": "Se_O", "level": "(+2/+1)", "series": ["Capture at the levels of Se_O in bixbyite In₂O₃", "Capture at the (+2/+1) level of Se_O in bixbyite In₂O₃, alone and with a neighbouring defect", "Capture at the (+2/+1) level of defects on a site of O in bixbyite In₂O₃", "Capture at the (+2/+1) level of Se on an anion's site, in several hosts"], "method": "Every value is calculated by DFT, and not measured, in our plane-wave PAW DFT code. Each is under its method's name: the screened hybrid HSE06; DD-r²SCAN, which is r²SCAN with a share of 1/ε∞ = 0.232 of unscreened exact exchange; the middle-range hybrid HISS; or plain r²SCAN, whose gap is too narrow. The cell has 160 sites, on r²SCAN's lattice, with one mean-value k-point and smooth cutoffs centred on 510 eV (HSE06 and HISS) and 540 eV (DD-r²SCAN and r²SCAN). Each charge's start came from a search of many sites, shapes and spins in r²SCAN and HSE06. HSE06 relaxed those starts. To find two states that a downhill path joins, one charge's structure is then given the other charge and relaxed. Each method relaxed both states at those spins, and followed each along the line through the minima, with closed shells kept unpolarised. Lower electronic states were searched for at both minima's structures, and not at the other points. The points take a looser SCF tolerance than the default, which moved a test's energy by under 0.2 meV. Where the carrier leaves its orbital on the defect, the difference of the two curves is extended as a straight line. Levels have Kumagai and Oba's correction (Phys. Rev. B 89, 195205), and count from that method's own band edges. The ions beyond the cell are added, as a second vibration that a point charge displaces, to the relaxation energies, Huang–Rhys factors, light, barriers and cross-sections. Cross-sections follow Alkauskas, Yan and Van de Walle (Phys. Rev. B 90, 075202), on each method's anharmonic curves. All take HSE06's electron–phonon coupling with the bands within 26 meV of the edge, uncorrected for the cell's charge, and a point charge's Sommerfeld factor at HSE06's harmonic mean mass. That analysis is by our own code. There is no spin–orbit coupling, dispersion term, vibrational entropy or narrowing of the gap by vibrations.", "lab_check": {"result": "This kind missed most of the marks that were set before it was compared with measurements. Only its levels passed. The figures are HSE06's, mostly for Si, Ge and GaN, and no gate oxide or silicon nitride was checked.", "levels": "Passed in HSE06 and DD-r²SCAN, and missed in the other two. 55 of 57 were found, and missed by 0.13 eV on average (10% of the gap), and by up to 0.67. DD-r²SCAN's missed by 0.13, HISS's by 0.18 and r²SCAN's by 0.28. Differences within a host missed by 0.14 eV, which is 90% of their mean size, though those over 0.2 eV had the right sign in 93% of pairs. The only three in oxides (Ga₂O₃ and ZnO) were all about 0.4 eV too shallow (34 to 71% of their depth). HSE06's gaps of GaN and AlN are 8% too narrow, and the other hybrids' 5 to 16% too wide. Oxides' gaps may be further off.", "relaxation_energies": "Missed. 20 were too large by 0.17 eV on average (53% of the measured mean), as an offset and not a factor, and the other hybrids' were larger still. In GaN about 0.07 eV of that comes from how the measured ones are defined. Changes within a host were good to 28%, and those over 0.1 eV had the right sign in 96% of pairs. Ten phonon energies were 37% too low, largely as they leave out the ions beyond the cell.", "light": "Missed. All 16 energies were too low, by 0.45 eV on average (17%; DD-r²SCAN's missed by 12% and HISS's by 11%) and by up to 1.3 in ZnO, though changes over 0.2 eV within a host all had the right sign. Ten widths in GaN were within 11% on average, but their order was unreliable.", "cross_sections": "Missed badly. 30 of 44 got a value. The 16 that release under three times their relaxation energy were off by a median factor of 10, and by up to 10⁵. The other 14 were off by a median factor of about 6,000, and by up to 10¹⁰ or more, nearly all too low, as were all 7 at attractive centres.", "barriers": "Missed. The cross-sections' own had a value for only 11, which missed by 0.02 eV on average, or as much as their size. Of the 16 classical barriers on the curves, 8 were under 0.1 eV, and the rest were 0.12 to 2.3 eV. So a high barrier or a small cross-section here doesn't show that the real capture is slow."}, "known_error": "A random sample, of 69 levels of 25 defects, was repeated in HSE06 in a cell about twice as large, at one k-point. In gaps over 2 eV the levels moved by 0.3% of the gap on average, the relaxation energies by 1.5% of their mean and the barriers by 5% of theirs. In narrower gaps those were 1.3%, 7% and 27%, the last mostly in a few cases. Cross-sections typically moved under twofold, but at worst by over 10⁵ (in Ge). By the later, fuller set of those repeats, about one in nine distances between the minima, and one in seven Huang–Rhys factors, moved by 10% or more. Searching 26 crossings in all coordinates changed their barriers by about 20% of their mean, and lowered 5 by over 0.1 eV. In a small cell, VASP's HSE06 repeated 172 sums of the two relaxation energies to 0.3% of their mean in the wider gaps, and to 0.5% in the narrower. In one more it ended in another electronic state, and was 55% higher. A barrier that rests on an extended curve is rough. Searching 47 defects again, with three times the random moves, found a state that was over 0.1 eV lower at 5 of their 154 stable charges (3%), all in oxides.", "definitions": "Q is the mass-weighted distance along the straight line from the higher charge's minimum (x = 0) to the lower's (x = 1). A charge's relaxation energy is its energy at the other's structure above its own minimum. Its phonon energy is from the cell's curvature along Q about that minimum, and its Huang–Rhys factor counts the phonons in its relaxation. A barrier on the curves is the least classical energy at which the two states meet, with the carrier at its band's edge. Tunnelling or a crossing off the line can make a real activation energy far lower, and a repulsive centre's field adds to it. Marcus's is (released − λ)²/4λ, for the mean relaxation energy λ, where the two are within twofold. A capture is inverted if it releases more than the final charge's relaxation energy. Light's energies are vertical ones, between the level and that band's edge. They're given where they lie in the gap and both charges keep the carrier on the defect, and don't show that it glows. A width is at half height, for a Gaussian. It takes one vibration along the line for all those in the cell, and so is narrower than they would give wherever soft and stiff ones both take part. A cross-section is for direct capture by many phonons alone, into one final structure, and is the coefficient over √(3kT/m), with the density-of-states mass. It leaves out capture through excited or hydrogen-like states, other vibrations, Auger capture and light, so a real one can be far larger. The carrier is taken to be in its band, though many oxides trap holes by themselves. A host's atom between the sites, with an empty site beside it, has sometimes just swung aside by about 1 Å, with its bonds whole. A small v is a vacancy.", "notes_with_values_in_HSE06_unless_they_name_another_method": ["In this host HSE06 traps a hole with no defect, about 0.12 eV from its band's edge. So a defect binds one only by as much as its level is deeper than that."], "band_gap_eV": {"HSE06": 2.6, "DD-r²SCAN": 3.52, "HISS": 3.55, "r²SCAN": 1.67}, "level_above_valence_band_eV": {"HSE06": 2.0, "DD-r²SCAN": 2.39, "HISS": 2.59, "r²SCAN": 1.1}, "distance_between_the_minima_u½Å": {"HSE06": 4.93, "DD-r²SCAN": 4.96, "HISS": 4.82, "r²SCAN": 5.48}, "longest_move_of_an_atom_Å": {"HSE06": 0.33, "DD-r²SCAN": 0.34, "HISS": 0.36, "r²SCAN": 0.37}, "part_of_each_relaxation_energy_from_ions_beyond_the_cell_eV": 0.22, "states": [{"charge": 2, "net_spin_μB": 0, "structure_in_HSE06": "One Se lies 0.95 Å from a 4-fold site of O, with 1 O at 1.81 Å and 3 In at 2.44 to 2.69 Å. Of the host's other atoms, these have drawn apart: O–In from 2.14 to 2.80 Å.", "relaxation_energy_eV": {"HSE06": 1.83, "DD-r²SCAN": 1.95, "HISS": 2.15, "r²SCAN": 1.47}, "phonon_energy_meV": {"HSE06": 33, "DD-r²SCAN": 35, "HISS": 37, "r²SCAN": 30}, "Huang_Rhys_factor": {"HSE06": 51.0, "DD-r²SCAN": 53.0, "HISS": 55.0, "r²SCAN": 45.0}}, {"charge": 1, "net_spin_μB": 1, "structure_in_HSE06": "One Se lies 0.63 Å from a 4-fold site of O, with 2 O at 2.36 to 2.93 Å and 4 In at 2.42 to 2.90 Å.", "relaxation_is_a_rough_one_from_an_extended_curve_in": "HSE06, DD-r²SCAN, HISS and r²SCAN", "relaxation_energy_eV": {"HSE06": 1.52, "DD-r²SCAN": 1.6, "HISS": 1.67, "r²SCAN": 1.37}, "phonon_energy_meV": {"HSE06": 21, "DD-r²SCAN": 22, "HISS": 23, "r²SCAN": 18}, "Huang_Rhys_factor": {"HSE06": 66.0, "DD-r²SCAN": 67.0, "HISS": 66.0, "r²SCAN": 67.0}}], "electron_capture": {"reaction": "Se_O(+2) + e⁻ → Se_O(+1)", "centre": "attractive", "energy_released_eV": {"HSE06": 0.6, "DD-r²SCAN": 1.13, "HISS": 0.95, "r²SCAN": 0.57}, "barrier_rests_on_an_extended_curve_in": "HSE06, DD-r²SCAN, HISS and r²SCAN", "barrier_on_the_curves_eV": {"DD-r²SCAN": 0.06}, "Marcus's_barrier_eV": {"HSE06": 0.17, "DD-r²SCAN": 0.06, "HISS": 0.12, "r²SCAN": 0.13}, "absorbed_light_that_frees_the_carrier_eV": {"HSE06": 2.43, "DD-r²SCAN": 3.08, "HISS": 3.1}, "doubts_on_the_cross_section": "The coupling along the line is very weak, as it is where symmetry forbids it, so other vibrations, or a band just past the edge, may carry the capture. An attractive centre often captures much faster through its hydrogen-like states.", "direct_multiphonon_cross_section_at_300_K_cm²": {"HSE06": 4e-19, "DD-r²SCAN": 7.7e-17, "HISS": 6.5e-18, "r²SCAN": 1.2e-18}, "its_range_among_the_hybrids_in_decades": 2.3, "in_HSE06": {"coupling_eV_per_u½Å": 0.0011, "coupling_taken_at": "Se_O(+1)", "Sommerfeld_factor_at_300_K": 14.0, "coefficient_at_300_K_cm³_per_s": 1e-11, "cross_section_cm²": {"150 K": 9.5e-21, "450 K": 1.8e-18}, "its_activation_energy_near_300_K_eV": 0.12}}, "hole_capture": {"reaction": "Se_O(+1) + h⁺ → Se_O(+2)", "centre": "repulsive", "energy_released_eV": {"HSE06": 2.0, "DD-r²SCAN": 2.39, "HISS": 2.59, "r²SCAN": 1.1}, "barrier_on_the_curves_eV": {"HSE06": 0.01, "DD-r²SCAN": 0.05, "HISS": 0.04, "r²SCAN": 0.04}, "Marcus's_barrier_eV": {"HSE06": 0.02, "DD-r²SCAN": 0.05, "HISS": 0.06, "r²SCAN": 0.02}, "emitted_light_eV": {"HSE06": 0.17, "DD-r²SCAN": 0.44, "HISS": 0.45}, "no_cross_section": "No usable electron–phonon coupling was obtained."}, "agreement_between_methods": {"the_level_lies": {"in the gap's upper half": "HSE06, DD-r²SCAN, HISS and r²SCAN"}, "the_lower_barrier_on_the_curves_is": {"the hole's": "HSE06, HISS and r²SCAN", "neither, within 0.05 eV or both too high": "DD-r²SCAN"}, "the_electron's_capture_is": {"not inverted": "HSE06, DD-r²SCAN, HISS and r²SCAN"}, "the_hole's_capture_is": {"inverted": "HSE06, DD-r²SCAN and HISS", "not inverted": "r²SCAN"}, "range_of_λ_among_the_hybrids_as_percent_of_its_mean": 13}, "atoms_in_HSE06": {"orbital_that_takes_the_carrier": "By Löwdin's projections at x = 0.5 and one k-point, which can make like atoms differ, it has 38% on Se1 (mostly p) and 26% on O1 (mostly p), and 3% on the half of the atoms that is furthest from the defect.", "bonds_and_near_distances_that_change_most_Å_from_+2_to_+1": ["O1–Se1 1.808 → 2.358", "In4–Se1 3.273 → 2.900", "In5–O1 2.618 → 2.270", "O1–In1 2.803 → 2.497", "In3–Se1 2.690 → 2.563", "In2–Se1 2.686 → 2.571"], "columns": "atom | place at x = 0, in Å from the defect's middle | move to x = 1, in Å | moments at x = 0 and 1, in μB | Bader charges likewise", "nearest_atoms": ["Se1 | 0.00 0.00 0.00 | 0.19 0.26 0.02 | 0.00 0.37 | -0.02 -0.57", "O1 | -1.26 -1.29 0.11 | -0.15 -0.18 -0.24 | 0.00 0.34 | -1.16 -1.15", "In1 | -0.42 -0.33 -2.38 | -0.07 -0.09 0.18 | 0.00 0.01 | 1.81 1.83", "In2 | 2.28 -0.15 1.41 | 0.04 0.02 0.00 | 0.00 0.01 | 1.91 1.88", "In3 | -0.49 2.28 1.34 | 0.02 0.05 0.03 | 0.00 0.01 | 1.90 1.88", "In4 | 1.85 2.29 -1.44 | -0.05 -0.08 0.04 | 0.00 0.04 | 1.92 1.90", "O2 | 3.11 1.16 -0.19 | 0.12 0.03 0.01 | 0.00 0.05 | -1.30 -1.30", "In5 | -2.65 -2.94 -1.37 | 0.01 0.01 0.02 | 0.00 0.01 | 1.97 1.97"]}, "curves_in_HSE06": {"columns": "x | Q in u½Å | the cell's energy in eV above its own minimum, of Se_O(+2) | of Se_O(+1). Brackets mark a point that the curve leaves out, as one charge's electrons are changing their state there or before it, and a dash one that wasn't obtained.", "points": ["-0.69 | -3.41 | 2.654 | (3.413)", "-0.54 | -2.68 | 1.446 | (2.207)", "-0.38 | -1.90 | 0.637 | (1.399)", "-0.24 | -1.18 | 0.221 | (0.982)", "0.00 | 0.00 | 0.000 | (0.742)", "0.25 | 1.23 | 0.166 | (0.648)", "0.50 | 2.47 | 0.560 | 0.313", "0.75 | 3.70 | 1.066 | 0.079", "1.00 | 4.93 | 1.609 | 0.000", "1.33 | 6.58 | 2.317 | 0.139", "1.69 | 8.36 | (3.060) | 0.610", "2.04 | 10.06 | (3.894) | 1.447", "2.35 | 11.59 | – | 2.622"]}, "host_crystal": {"primitive_cell_Å": ["5.0785 5.0785 5.0785", "5.0785 -5.0785 -5.0785", "-5.0785 5.0785 -5.0785"], "supercell_matrix": [[-1, 1, 0], [-1, -1, -2], [-1, -2, -1]], "nearest_image_Å": 14.4, "means_over_directions_in_r²SCAN": {"optical_permittivity": 4.31, "static_permittivity": 10.5, "mean_longitudinal_optical_phonon_meV": 70}, "masses_of_one_band_and_valley_in_HSE06": {"electron": {"density_of_states": 0.22, "harmonic_mean": 0.22}, "hole": {"density_of_states": 5.0, "harmonic_mean": 4.4}}}, "notes_on_the_results": {"notes_with_values_in_HSE06_unless_they_name_another_method": ["Se_O(+1) is never the lowest charge (a negative U), by at least 0.32 eV: +2 and 0 are equal at 1.68 eV from the valence band's edge."]}, "run_times": ["HSE06 relaxation and search for lower electronic states in our DFT code, 3 runs (160 atoms): 24 to 35 s each on one H100.", "HSE06 in our DFT code: both charges' relaxations, the points of both curves, and the searches for lower electronic states (160 atoms): 228 s on one H100.", "HSE06 relaxation of the perfect supercell, and band edges in the primitive cell, in our DFT code (160 atoms): 18 s on one H200.", "HSE06 electron–phonon couplings with the band edges in our DFT code (160 atoms): 169 s on one H100.", "DD-r²SCAN in our DFT code: both charges' relaxations, the points of both curves, and the searches for lower electronic states (160 atoms): 324 s on one H100.", "DD-r²SCAN relaxation of the perfect supercell, and band edges in the primitive cell, in our DFT code (160 atoms): 17 s on one H100.", "HISS in our DFT code: both charges' relaxations, the points of both curves, and the searches for lower electronic states (160 atoms): 323 s on one H100.", "HISS relaxation of the perfect supercell, and band edges in the primitive cell, in our DFT code (160 atoms): 38 s on one H200.", "r²SCAN in our DFT code: both charges' relaxations, the points of both curves, and the searches for lower electronic states (160 atoms): 1,216 s on 32 vCPUs (AMD EPYC 9755).", "r²SCAN relaxation of the perfect supercell, and band edges in the primitive cell, in our DFT code (160 atoms): 28 s on 32 vCPUs (AMD EPYC)."]}